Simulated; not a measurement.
{"formula": "YNiRh2B", "space_group": "P4/mmm", "property": "relaxed structure and formation energy", "method": {"name": "r²SCAN", "program": "dft", "known_error": "On alloys and other crystals with few anions or none in our tests, it missed measured formation enthalpies by 0.05 eV per atom and volumes by 1.5% on average. Its competing phases and elements may have used one too. Put on one zero, their energies agreed within 0.13 meV per atom in nine of ten, but about one magnetic run in fifty ended in another state."}, "notes": ["A learned potential took the relaxation's first steps, and DFT finished it. No distortion of lower symmetry was looked for, except any that an order of spins or orbitals brings, so the crystal may be unstable against one.", "The hull is built from a list of measured and predicted phases of these elements, in the same method. Most of those were relaxed by a learned potential and then loosely by DFT, which in a few left the potential's cell as it was.", "In our tests the cohesive energies of 22 transition metals missed by 0.4 eV per atom on average, and a compound carries its elements' errors in proportion.", "The states at the Fermi level are averaged over about 0.1 eV.", "Our list of phases has no other structure of this formula, so none was compared."], "values": {"formation_energy_eV_per_atom": -0.741, "energy_above_hull_meV_per_atom": 0, "cohesive_energy_eV_per_atom": 5.91, "band_gap_eV": 0.0, "states_at_fermi_level_per_eV_per_atom": 0.05, "unenhanced_sommerfeld_coefficient_mJ_per_K2_per_mol_of_atoms": 0.12, "density_g_per_cm3": 8.71, "volume_Å3_per_atom": 13.88, "magnetic_order": "none", "dimensions_of_bonding": 3, "is_polar": false, "nearest_neighbours_Å": {"Ni–B": 1.99, "Rh–B": 2.09, "Y–Rh": 2.88}, "neighbours": {"Y": "8 Rh at 2.88 Å and 4 Ni at 2.96 Å [cuboctahedron]", "Ni": "2 B at 1.99 Å (180° apart), 8 Rh at 2.88 Å and 4 Y at 2.96 Å", "Rh": "2 B at 2.09 Å (180° apart), 4 Y at 2.88 Å, 4 Ni at 2.88 Å and 4 Rh at 2.96 Å", "B": "2 Ni at 1.99 Å and 4 Rh at 2.09 Å [BNi₂Rh₄ octahedron]"}, "shortest_distances_of_other_pairs_Å": {"Y–Y": 3.97, "Ni–Ni": 3.97}, "lowest_mixture_of_other_formulas": [{"formula": "YRh3B", "space_group": "Pm-3m", "share_of_atoms": 0.643, "formation_energy_eV_per_atom": -0.828, "structure_is_from": "the Materials Project"}, {"formula": "YNi4B", "space_group": "P6/mmm", "share_of_atoms": 0.257, "formation_energy_eV_per_atom": -0.464, "structure_is_from": "the Materials Project"}, {"formula": "YNi2B2", "space_group": "C2/c", "share_of_atoms": 0.071, "formation_energy_eV_per_atom": -0.594, "structure_is_from": "the Materials Project"}, {"formula": "YRh", "space_group": "Pm-3m", "share_of_atoms": 0.029, "formation_energy_eV_per_atom": -0.874, "structure_is_from": "the Materials Project"}], "energy_above_that_mixture_meV_per_atom": -22}, "structure": {"cell": {"a": 4.18, "c": 3.974}, "sites": [["Y", "1a", 0, 0, 0], ["Ni", "1c", 0.5, 0.5, 0], ["Rh", "2e", 0, 0.5, 0.5], ["B", "1d", 0.5, 0.5, 0.5]], "relaxed_in": "r²SCAN", "before_relaxation": {"source": "a calculated one from the Open Quantum Materials Database", "space_group": "P4/mmm", "cell": {"a": 4.211, "c": 4.017}, "sites": [["Y", "1a", 0, 0, 0], ["Ni", "1c", 0.5, 0.5, 0], ["Rh", "2e", 0, 0.5, 0.5], ["B", "1d", 0.5, 0.5, 0.5]]}}, "notes_on_the_results": {"notes": ["The formation energy is relative to hcp Y (ferromagnetic in r²SCAN, unlike the real metal; the moments lower it by about 40 meV per atom), ferromagnetic fcc Ni, fcc Rh and α-rhombohedral B.", "The relaxed crystal is itself among the listed phases, one from OQMD.", "No lower state came from starting with parallel spins.", "Its electrons could fill whole bands, but these overlap the next by at least 1.34 eV."]}, "run_times": {"relaxation_and_ground_state": ["The learned potential PET-OMat, first guess at the structure, which DFT may not use (5 atoms): 10 s on 4 vCPUs (AMD EPYC).", "r²SCAN single point, 5 runs (5 atoms): from 7 s (432 k-points, light settings) to 9 s (1,296 k-points) on 4 vCPUs (AMD EPYC), summing to 39 s.", "r²SCAN relaxation (5 atoms, 588 k-points, 5 steps): 14 s on 4 vCPUs (AMD EPYC).", "r²SCAN single point with band energies (5 atoms, 640 k-points, bands at 283 k-points): 12 s on 4 vCPUs (AMD EPYC).", "Together these used 5.0 vCPU-minutes."]}}